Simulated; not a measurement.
{"formula": "Mg17GaAl11", "space_group": "Cm", "property": "surface energy and work function", "of": {"face": "(0 0 1)", "terminations": ["2 Mg, with 2 Al at 0.23 Å, Mg at 0.42 Å, 2 Mg at 0.59 Å, Mg at 0.81 Å and 3 Al at 1.58 Å beneath it as cut", "2 Mg, with 2 Al at 0.23 Å, Mg at 0.38 Å, 2 Mg at 0.60 Å, Mg at 0.82 Å and GaAl2 at 1.57 Å beneath it as cut"]}, "method": {"name": "r²SCAN on a slab", "program": "dft", "known_error": "In our r²SCAN tests, work functions were 0.2 eV too low on average and up to 0.7 (37 faces of 16 crystals), and five elements' mean surface energies within 21% of measurement; compounds' are untested."}, "notes": ["The surface stress is rough: in our test on one face of a metal, it went from 0.8 to 1.9 N/m with the mesh and the thickness.", "The cut breaks 20.7 Mg–Al (2.87 to 3.17 Å) and 18.1 Mg–Mg (3.03 to 3.54 Å) bonds per nm², for the two new faces together.", "The slab's two sides differ, so its energy and stress are their means, and any pair of numbers is in the order of the terminations.", "The slab is bare and stoichiometric. A learned potential (PET-OMat) chose its cut and starting positions, from which r²SCAN relaxed it, with its middle held. A reconstruction may have been missed, and no other thickness was tried."], "structure": {"cell": {"a": 10.451, "b": 14.769, "c": 9.056, "beta": 125.29}, "sites": [["Mg", "2a", 0, 0, 0], ["Mg", "2a", 0.0004, 0, 0.3446], ["Mg", "2a", 0.3174, 0, 0.0594], ["Mg", "2a", 0.3433, 0, 0.6863], ["Mg", "2a", 0.6037, 0, 0.6332], ["Mg", "4b", 0.0153, 0.3015, 0.6621], ["Mg", "4b", 0.0412, 0.3563, 0.3464], ["Mg", "4b", 0.1993, 0.1989, 0.0291], ["Mg", "4b", 0.3276, 0.327, 0.3456], ["Mg", "4b", 0.3423, 0.3421, 0.7424], ["Mg", "4b", 0.4453, 0.1572, 0.9481], ["Ga", "2a", 0.6307, 0, 0.1636], ["Al", "2a", 0.8127, 0, 0.5235], ["Al", "4b", 0.0927, 0.0927, 0.7114], ["Al", "4b", 0.1841, 0.1833, 0.531], ["Al", "4b", 0.2262, 0.4075, 0.9795], ["Al", "4b", 0.2764, 0.0907, 0.3443], ["Al", "4b", 0.4979, 0.3164, 0.1597]], "relaxed_in": "r²SCAN", "starting_structure": "a calculated one from the Materials Project", "slab": {"atoms": 58, "thickness_A": 14.8, "surface_cell": {"a": 9.05, "b": 9.05, "gamma": 109.4}}}, "values": {"mean_surface_energy_J_per_m2": 0.71, "work_function_eV": [3.77, 3.79], "mean_tensile_surface_stress_averaged_over_directions_N_per_m": 1.4, "outer_atoms_move_out_from_slab_middle_A": [{"Mg": -0.04}, {"Mg": -0.04}]}, "ground_state": {"method": "r²SCAN", "program": "dft", "energy_above_hull_meV_per_atom": 5, "magnetic_order": "none"}, "notes_on_the_results": {"notes": ["Another cut of this face gives 0.8 J/m², as the mean of its two sides."]}, "run_times": {"this_property": ["The learned potential PET-OMat, first guess at the structure, which DFT may not use (29 atoms): 9 s on 4 vCPUs (Intel Xeon).", "The learned potential PET-OMat, screening and relaxations of candidate slabs, 3 runs (at most 112 atoms): from 52 s (1 face) to 3.0 min (12 faces) on 16 vCPUs, summing to 4.9 min.", "r²SCAN relaxation in a fixed cell, 6 runs (58 atoms, 16 k-points, cell with vacuum, 4 steps): 69 s to 2.4 min each on 16 vCPUs (Intel Xeon), summing to 11 min.", "r²SCAN single point, 9 runs: from 80 s (29 atoms, 324 k-points) to 2.8 min (58 atoms, 36 k-points, cell with vacuum) on 16 vCPUs (Intel Xeon), summing to 20 min.", "Together these used 9.5 vCPU-hours.", "These runs were for 6 cuts of its faces together."]}}